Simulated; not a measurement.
{"formula": "BaAl(BO3)F2", "space_group": "P-62c", "property": "point defect", "of": {"defect": "V on Al's site"}, "method": {"name": "HSE06 supercell at one k-point, with the atoms held where r²SCAN left them after a search in PBEsol, and corrected for its size", "program": "VASP 6.6.1, with our DFT code for the band gap and the permittivities, and pydefect 0.10.1 for the correction", "known_error": "Twelve levels of V to Ni in five semiconductors, none an oxide or halide, lay 0.2 eV too near the valence band on average and up to 0.75."}, "notes": ["Charges from +2 to −2 were calculated, in a supercell of 64 atoms whose images lie 9.8 Å apart. There, at one mean-value k-point, away from Γ, VASP relaxed 26 defect structures with PBEsol, and then, with r²SCAN, the best at each charge that the defect held. A relaxation stops, often at its first step in the second functional, once it is predicted to gain under 4 meV more in the first or 8 meV in the second, and that gain is counted. One that runs out of steps may have up to 50 meV left. The size correction (after Kumagai and Oba) uses a static permittivity of 8.7 to 9.3 by axis.", "VASP then ran HSE06 on five of the defect's structures and on the perfect cell, with the atoms held. Those are the states that were stable in r²SCAN or might become so, with any other spin that lay lowest in PBEsol but that neither of the two could hold, and the hybrid hasn't tested any other charge. The valence-band top is the perfect cell's highest level, moved by r²SCAN's step from its k-point to the true top, and the gap of 8.3 eV is HSE06's by our DFT code.", "Only the nearest neighbours are listed, so longer bonds may be left out.", "The remaining notes are on the crystal's structure and ground state.", "The gap in r²SCAN is typically 20 to 30% too narrow, by our tests."], "caution": "Some of these results are doubtful; see the notes after them.", "structure": {"cell": {"a": 4.887, "c": 9.372}, "sites": [["Ba", "2a", 0, 0, 0], ["Al", "2c", "1/3", "2/3", 0.25], ["B", "2d", "2/3", "1/3", 0.25], ["O", "6h", 0.3829, 0.0555, 0.25], ["F", "4f", "1/3", "2/3", 0.0538]], "relaxed_in": "r²SCAN", "starting_structure": "a calculated one from the Materials Project"}, "values": {"host_band_gap_eV": 8.3, "stable_charges": [2, 1, 0, -1, -2], "transition_levels": [{"charges": "+2/+1", "above_valence_band_eV": 1.3, "below_conduction_band_eV": 7.0}, {"charges": "+1/0", "above_valence_band_eV": 3.06, "below_conduction_band_eV": 5.24}, {"charges": "0/-1", "above_valence_band_eV": 5.62, "below_conduction_band_eV": 2.68}, {"charges": "-1/-2", "above_valence_band_eV": 8.18, "below_conduction_band_eV": 0.12}]}, "ground_state": {"method": "r²SCAN", "program": "our DFT code", "energy_above_hull_meV_per_atom": 0, "magnetic_order": "none"}, "notes_on_the_results": {"notes": ["As the Fermi level rises through the gap, the defect's charge goes from +2 to +1, then 0, then −1, then −2. (+2/+1) lies 1.30 eV above the valence-band top and 7.00 eV below the conduction-band bottom. (+1/0) lies 3.06 eV above the valence-band top and 5.24 eV below the conduction-band bottom. (0/−1) lies 5.62 eV above the valence-band top and 2.68 eV below the conduction-band bottom. (−1/−2) lies 8.18 eV above the valence-band top and 0.12 eV below the conduction-band bottom.", "Counting from the valence-band top, the study from r²SCAN's energies, in the same gap, has (+2/+1) at 1.89 eV; (+1/0) at 3.44 eV; (0/−1) at 5.76 eV; (−1/−2) at 8.09 eV.", "At a charge of +2, it has 3 O at 1.74 Å and 2 F at 1.85 Å, where Al had 3 O at 1.79 Å and 2 F at 1.84 Å. At a charge of +1, with one unpaired electron and 93% of the atoms' spin on one V, it has 3 O at 1.77 to 1.84 Å and 2 F at 1.91 Å, where Al had 3 O at 1.79 Å and 2 F at 1.84 Å. At a charge of 0, with two unpaired electrons and 96% of the atoms' spin on one V, it has 3 O at 1.89 Å and 2 F at 2.00 Å, where Al had 3 O at 1.79 Å and 2 F at 1.84 Å. At a charge of −1, with three unpaired electrons and 97% of the atoms' spin on one V, it has 3 O at 2.00 to 2.06 Å and 2 F at 2.06 Å, where Al had 3 O at 1.79 Å and 2 F at 1.84 Å. At a charge of −2, with four unpaired electrons and 93% of the atoms' spin on one V, it has 3 O at 2.11 Å and 2 F at 2.14 Å, where Al had 3 O at 1.79 Å and 2 F at 1.84 Å.", "At a charge of +2, HSE06 leaves a force of 0.7 eV/Å, net of any in the perfect cell, on an atom, so that state might gain up to some tenths of an eV by relaxing.", "Where V has a partly filled d or f shell, its levels are less sure, since its structures and spins come from semilocal functionals, and a hybrid too can misplace such a shell. That near the conduction-band bottom, and at so high a charge, (−1/−2) may not lie in the gap at all, given the error of the correction for the cell's size.", "In the study in r²SCAN, the last electron at a charge of −2 is bound hardly more deeply, if at all, than one that traps itself in the perfect crystal, which gains 1.10 eV with its self-interaction avoided. So it may belong or pass to the host, and that charge may not be stable. HSE06 often makes so wide a gap too narrow, by a few tenths of an eV or, in the widest, by over 2 eV, so levels may lie further from one edge or both than is given, and one just inside the true gap may be missed."]}, "run_times": {"this_property": ["Our DFT code, r²SCAN single point (16 atoms, 75 k-points): 14 s on 4 vCPUs (Intel Xeon).", "Our DFT code, HSE06 single point with band energies (16 atoms, 32 k-points, bands at 2 k-points): 30 s on 16 vCPUs (Intel Xeon).", "Our DFT code, r²SCAN single point with band energies (16 atoms, 108 k-points, bands at 4 k-points): 19 s on 4 vCPUs (Intel Xeon).", "Our DFT code, r²SCAN DFPT Γ-point phonons, permittivity and Born charges with their ground state (16 atoms, 75 k-points, further k-points of its own for the field's response): 27 s on 16 vCPUs (AMD EPYC).", "pydefect, finite-size charge corrections, 27 runs: 2 to 3 s each on 4 vCPUs, summing to 60 s.", "Its runs, timed or not, include those on the perfect crystal, and the semilocal search for the defect's structures."]}}